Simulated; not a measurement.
{"formula": "LiMgScBr6", "space_group": "P-31c", "property": "electric field gradients and quadrupole couplings", "method": {"name": "r²SCAN+rVV10", "program": "dft", "known_error": "In our tests on 74 crystals, 83 quadrupole couplings of various elements lay typically 10% from the measured ones, and within 25% four times in five, though small ones can be far off."}, "notes": ["The gradients are for atoms at rest. Vzz is the tensor's principal value of largest size. A coupling is the size of eQVzz/h, for the isotope's tabulated quadrupole moment Q (Stone, IAEA, INDC(NDS)-0833, 2021).", "The remaining notes are on the crystal's structure and ground state.", "The gap of a halide in r²SCAN+rVV10 is typically 25 to 35% too narrow, by our tests."], "structure": {"cell": {"a": 6.656, "c": 12.3}, "sites": [["Li", "2b", 0, 0, 0], ["Mg", "2c", "1/3", "2/3", 0.25], ["Sc", "2d", "2/3", "1/3", 0.25], ["Br", "12i", 0.0017, 0.3459, 0.6272]], "relaxed_in": "r²SCAN+rVV10", "starting_structure": "a calculated one from the Alexandria database"}, "values": {"sites": {"Li": {"Vzz_1e21_V_per_m2": -0.017, "asymmetry": 0.0, "isotope": "7Li", "quadrupole_coupling_size_MHz": 0.017, "highest_NQR_line_MHz": 0.008}, "Mg": {"Vzz_1e21_V_per_m2": 0.008, "asymmetry": 0.0, "isotope": "25Mg", "quadrupole_coupling_size_MHz": 0.038, "highest_NQR_line_MHz": 0.011}, "Sc": {"Vzz_1e21_V_per_m2": 0.055, "asymmetry": 0.0, "isotope": "45Sc", "quadrupole_coupling_size_MHz": 0.293, "highest_NQR_line_MHz": 0.063}, "Br": {"Vzz_1e21_V_per_m2": -15.4, "asymmetry": 0.32, "Vzz_axis": "at 85° to its shortest bond (to Sc)", "isotope": "79Br", "quadrupole_coupling_size_MHz": 115, "highest_NQR_line_MHz": 58.5}}}, "ground_state": {"method": "r²SCAN+rVV10", "program": "dft", "energy_above_hull_meV_per_atom": 23, "magnetic_order": "none"}, "notes_on_the_results": {"notes": ["By Löwdin's projections, Br's p orbital along the axis of Vzz holds 1.92 electrons, and the two across it 1.82 each on average. These counts move charge from anions to cations, so they compare only between sites with like neighbours, and to about 0.03 electron. In our tests an imbalance of under 0.2 electron followed the gradient poorly."]}, "run_times": {"this_property": ["r²SCAN+rVV10 single point with electric field gradients (18 atoms, 108 k-points): 20 s on 16 vCPUs (Intel Xeon).", "r²SCAN+rVV10 single point (18 atoms, 108 k-points): 10 s on 16 vCPUs (Intel Xeon).", "Together these used 8.0 vCPU-minutes."]}}